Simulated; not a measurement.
{"formula": "Ba3Ca5", "space_group": "R-3m", "property": "Bader charges", "method": {"name": "r²SCAN, with Bader's analysis of the density", "program": "our DFT code", "known_error": "In our tests on over 100 crystals, our DFT code's and VASP's mean charges of an element differed by 0.01 e in the median, and by about 0.3 e at most, in perchlorates, where our DFT code's match a calculation with all the electrons."}, "notes": ["Sites are numbered by element in the order of the structure's list, and are given only where an element's atoms differ by 0.05 e or more.", "A Bader charge is not an oxidation state: in a salt it's usually smaller, and in an alloy it also counts how the atoms share the space.", "Our own script averages the atoms' charges, and gives any maximum of the density on a bond between two like atoms of a non-metal or metalloid to those atoms.", "Electrons between the atoms, as in an electride, count as an atom's unless the density has a maximum there."], "caution": "The crystal's structure or ground state is in some doubt; see the notes after the results.", "structure": {"cell": {"a": 4.149, "c": 81.591}, "sites": [["Ba", "3a", 0, 0, 0], ["Ba", "6c", 0, 0, 0.3805], ["Ca", "3b", 0, 0, 0.5], ["Ca", "6c", 0, 0, 0.1279], ["Ca", "6c", 0, 0, 0.2442]], "relaxed_in": "r²SCAN", "starting_structure": "a calculated one from the Alexandria database"}, "values": {"mean_charges_e": {"Ba": 0.09, "Ca": 0.0}, "charges_of_unlike_sites_e": {"Ba1": -0.04, "Ba2": 0.15, "Ca1": -0.12, "Ca2": -0.14, "Ca3": 0.2}, "mean_basin_volumes_Å3": {"Ba": 54.7, "Ca": 47.3}, "electrons_outside_the_atoms_per_formula_unit": 0.26}, "ground_state": {"method": "r²SCAN", "program": "our DFT code", "energy_above_hull_meV_per_atom": 36, "magnetic_order": "antiferromagnetic"}, "repeats": [{"of": "Bader's analysis", "report": ["The program critic2 divided VASP's r²SCAN density of our DFT code's structure among the atoms by Bader's method.", "Bader charges, in e, as each element's mean: Ba +0.08 and Ca +0.00.", "The density has maxima away from the nuclei, whose 0.24 electrons per formula unit belong to no atom.", "Where an element's atoms differ, their charges by site are: Ba1 −0.04, Ba2 +0.14, Ca1 −0.10, Ca2 −0.12 and Ca3 +0.17."]}], "notes_on_the_results": {"notes": ["The density has maxima away from the nuclei, whose 0.26 electrons per formula unit belong to no atom.", "The remaining notes are on the crystal's structure and ground state.", "Another structure of this formula, one from Alexandria in space group P4mm, lies 24 meV per atom below the crystal.", "DFT often gives a metal weak moments that the real one lacks, so this one's may not be real."]}, "run_times": {"this_property": ["Our DFT code, r²SCAN single point with Bader charges, 2 runs (16 atoms, 169 k-points, spin-polarised): 5.3 to 5.6 min each on 16 vCPUs."]}}